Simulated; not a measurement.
{"series": "Responses to fields and strains: Fluorite oxides with 2 Sn on cation sites, in a cell of 32 formula units, stress-free", "what_changes": "the host", "about": "These values are gathered from the members' own records, and the series may have further members that aren't given here. A pair of members is compared in the methods that have both. The methods disagree on it if two put it in opposite orders, each by more than any stated margin, and it's otherwise too close to tell if one is within that margin. Signs are counted likewise. A percentage is null where the mean size is within the margin. Agreement between methods doesn't show that they're right.", "quantities": [{"quantity": "the polar phase's mean static permittivity", "methods_and_checks": ["DFT, for one domain at 0 K, from structures that the learned potential PET-MAD proposed. Each functional has its own relaxations. Against measurements, the static permittivity of stress-free cells in r²SCAN+rVV10 had errors of −31 to +145% (8 values) in HfO2 and its alloys and −11 to +27% (6 values) in ZrO2 and its alloys."], "members": [{"member": "Hf0.5Zr0.5O2", "r²SCAN+rVV10": 22.8, "r²SCAN": 23.7, "PBEsol": 24.1, "LDA": 22.5, "HSE06": 22.9}, {"member": "HfO2", "r²SCAN+rVV10": 20.9, "r²SCAN": 21.7, "PBEsol": 22.2, "LDA": 21.0, "HSE06": 21.1}, {"member": "ZrO2", "r²SCAN+rVV10": 25.0, "r²SCAN": 26.0, "PBEsol": 26.2, "LDA": 24.3, "HSE06": 24.8}], "agreement": {"margin": 0.2, "all methods": {"on_each_member's_sign": {"agree": 3, "disagree": 0}, "on_each_pair's_order": {"agree": 3, "disagree": 0}}, "r²SCAN against r²SCAN+rVV10": {"on_each_member's_sign": {"agree": 3, "disagree": 0}, "on_each_pair's_order": {"agree": 3, "disagree": 0}, "mean_difference": 0.9, "mean_absolute_difference_as_percent_of_the_mean_size": 3.9, "mean_absolute_difference_in_changes_between_members_as_percent_of_their_mean_size": 4.9}, "PBEsol against r²SCAN+rVV10": {"on_each_member's_sign": {"agree": 3, "disagree": 0}, "on_each_pair's_order": {"agree": 3, "disagree": 0}, "mean_difference": 1.27, "mean_absolute_difference_as_percent_of_the_mean_size": 5.5, "mean_absolute_difference_in_changes_between_members_as_percent_of_their_mean_size": 2.4}, "LDA against r²SCAN+rVV10": {"on_each_member's_sign": {"agree": 3, "disagree": 0}, "on_each_pair's_order": {"agree": 3, "disagree": 0}, "mean_difference": -0.3, "mean_absolute_difference_as_percent_of_the_mean_size": 1.6, "mean_absolute_difference_in_changes_between_members_as_percent_of_their_mean_size": 19.5}, "HSE06 against r²SCAN+rVV10": {"on_each_member's_sign": {"agree": 3, "disagree": 0}, "on_each_pair's_order": {"agree": 3, "disagree": 0}, "mean_difference": 0.0333, "mean_absolute_difference_as_percent_of_the_mean_size": 0.7, "mean_absolute_difference_in_changes_between_members_as_percent_of_their_mean_size": 9.8}}}, {"quantity": "the polar phase's e33, in C/m²", "methods_and_checks": ["DFT, for one domain at 0 K, from structures that the learned potential PET-MAD proposed. Each functional has its own relaxations. Signs are for an axis along the polarisation, as counted from the fluorite structure. This quantity wasn't checked against measurements in HfO2 or ZrO2."], "members": [{"member": "Hf0.5Zr0.5O2", "r²SCAN+rVV10": -1.8, "r²SCAN": -1.81, "PBEsol": -1.68, "LDA": -1.76, "HSE06": -1.83}, {"member": "HfO2", "r²SCAN+rVV10": -1.6, "r²SCAN": -1.62, "PBEsol": -1.53, "LDA": -1.59, "HSE06": -1.76}, {"member": "ZrO2", "r²SCAN+rVV10": -2.04, "r²SCAN": -2.02, "PBEsol": -1.87, "LDA": -1.97, "HSE06": -1.89}], "agreement": {"margin": 0.015, "all methods": {"on_each_member's_sign": {"agree": 3, "disagree": 0}, "on_each_pair's_order": {"agree": 3, "disagree": 0}}, "r²SCAN against r²SCAN+rVV10": {"on_each_member's_sign": {"agree": 3, "disagree": 0}, "on_each_pair's_order": {"agree": 3, "disagree": 0}, "mean_difference": -0.00333, "mean_absolute_difference_as_percent_of_the_mean_size": 0.9, "mean_absolute_difference_in_changes_between_members_as_percent_of_their_mean_size": 9.1}, "PBEsol against r²SCAN+rVV10": {"on_each_member's_sign": {"agree": 3, "disagree": 0}, "on_each_pair's_order": {"agree": 3, "disagree": 0}, "mean_difference": 0.12, "mean_absolute_difference_as_percent_of_the_mean_size": 6.6, "mean_absolute_difference_in_changes_between_members_as_percent_of_their_mean_size": 22.7}, "LDA against r²SCAN+rVV10": {"on_each_member's_sign": {"agree": 3, "disagree": 0}, "on_each_pair's_order": {"agree": 3, "disagree": 0}, "mean_difference": 0.04, "mean_absolute_difference_as_percent_of_the_mean_size": 2.2, "mean_absolute_difference_in_changes_between_members_as_percent_of_their_mean_size": 13.6}, "HSE06 against r²SCAN+rVV10": {"on_each_member's_sign": {"agree": 3, "disagree": 0}, "on_each_pair's_order": {"agree": 3, "disagree": 0}, "mean_difference": -0.0133, "mean_absolute_difference_as_percent_of_the_mean_size": 6.3, "mean_absolute_difference_in_changes_between_members_as_percent_of_their_mean_size": 70.5}}}, {"quantity": "the polar phase's d33 with its plane clamped, in pm/V", "methods_and_checks": ["DFT, for one domain at 0 K, from structures that the learned potential PET-MAD proposed. Each functional has its own relaxations. Signs are for an axis along the polarisation, as counted from the fluorite structure. This quantity wasn't checked against measurements in HfO2 or ZrO2."], "members": [{"member": "Hf0.5Zr0.5O2", "r²SCAN+rVV10": -4.7, "r²SCAN": -4.77, "PBEsol": -4.56, "LDA": -4.6, "HSE06": -4.75}, {"member": "HfO2", "r²SCAN+rVV10": -4.01, "r²SCAN": -4.08, "PBEsol": -4.01, "LDA": -3.99, "HSE06": -4.45}, {"member": "ZrO2", "r²SCAN+rVV10": -5.62, "r²SCAN": -5.58, "PBEsol": -5.3, "LDA": -5.35, "HSE06": -5.0}], "agreement": {"margin": 0.05, "all methods": {"on_each_member's_sign": {"agree": 3, "disagree": 0}, "on_each_pair's_order": {"agree": 3, "disagree": 0}}, "r²SCAN against r²SCAN+rVV10": {"on_each_member's_sign": {"agree": 3, "disagree": 0}, "on_each_pair's_order": {"agree": 3, "disagree": 0}, "mean_difference": -0.0333, "mean_absolute_difference_as_percent_of_the_mean_size": 1.3, "mean_absolute_difference_in_changes_between_members_as_percent_of_their_mean_size": 6.8}, "PBEsol against r²SCAN+rVV10": {"on_each_member's_sign": {"agree": 3, "disagree": 0}, "on_each_pair's_order": {"agree": 3, "disagree": 0}, "mean_difference": 0.153, "mean_absolute_difference_as_percent_of_the_mean_size": 3.2, "mean_absolute_difference_in_changes_between_members_as_percent_of_their_mean_size": 19.9}, "LDA against r²SCAN+rVV10": {"on_each_member's_sign": {"agree": 3, "disagree": 0}, "on_each_pair's_order": {"agree": 3, "disagree": 0}, "mean_difference": 0.13, "mean_absolute_difference_as_percent_of_the_mean_size": 2.7, "mean_absolute_difference_in_changes_between_members_as_percent_of_their_mean_size": 15.5}, "HSE06 against r²SCAN+rVV10": {"on_each_member's_sign": {"agree": 3, "disagree": 0}, "on_each_pair's_order": {"agree": 3, "disagree": 0}, "mean_difference": 0.0433, "mean_absolute_difference_as_percent_of_the_mean_size": 7.7, "mean_absolute_difference_in_changes_between_members_as_percent_of_their_mean_size": 65.8}}}, {"quantity": "the tetragonal phase's mean static permittivity", "methods_and_checks": ["DFT, for one domain at 0 K, from structures that the learned potential PET-MAD proposed. Each functional has its own relaxations. Against measurements, the static permittivity of stress-free cells in r²SCAN+rVV10 had errors of −31 to +145% (8 values) in HfO2 and its alloys and −11 to +27% (6 values) in ZrO2 and its alloys."], "members": [{"member": "Hf0.5Zr0.5O2", "note": "In r²SCAN and HSE06 the tetragonal cell has distorted with the cell's own period, and only 57 to 60% of the Hf and Zr that could have eight bonds keep them. That can halve its permittivity. The other methods are in a less distorted form.", "r²SCAN+rVV10": 72.1, "r²SCAN": 38.3, "PBEsol": 69.7, "LDA": 52.5, "HSE06": 33.9}, {"member": "HfO2", "note": "In r²SCAN and HSE06 the tetragonal cell has distorted with the cell's own period, and only 27 to 40% of the Hf and Zr that could have eight bonds keep them. That can halve its permittivity. The other methods are in a less distorted form. The tetragonal phase's ions don't respond linearly to fields of ±1 MV/cm in r²SCAN+rVV10, so its linear values may hold only for much smaller ones.", "r²SCAN+rVV10": 93.9, "r²SCAN": 31.4, "PBEsol": 89.6, "LDA": 66.0, "HSE06": 29.9}, {"member": "ZrO2", "r²SCAN+rVV10": 52.2, "r²SCAN": 61.2, "PBEsol": 59.3, "LDA": 47.4, "HSE06": 59.0}], "agreement": {"margin": 0.5, "all methods": {"on_each_member's_sign": {"agree": 3, "disagree": 0}, "on_each_pair's_order": {"agree": 0, "disagree": 3}}, "r²SCAN against r²SCAN+rVV10": {"on_each_member's_sign": {"agree": 3, "disagree": 0}, "on_each_pair's_order": {"agree": 0, "disagree": 3}, "mean_difference": -29.1, "mean_absolute_difference_as_percent_of_the_mean_size": 48.3, "mean_absolute_difference_in_changes_between_members_as_percent_of_their_mean_size": 171.5}, "PBEsol against r²SCAN+rVV10": {"on_each_member's_sign": {"agree": 3, "disagree": 0}, "on_each_pair's_order": {"agree": 3, "disagree": 0}, "mean_difference": 0.133, "mean_absolute_difference_as_percent_of_the_mean_size": 6.3, "mean_absolute_difference_in_changes_between_members_as_percent_of_their_mean_size": 27.3}, "LDA against r²SCAN+rVV10": {"on_each_member's_sign": {"agree": 3, "disagree": 0}, "on_each_pair's_order": {"agree": 3, "disagree": 0}, "mean_difference": -17.4, "mean_absolute_difference_as_percent_of_the_mean_size": 24.0, "mean_absolute_difference_in_changes_between_members_as_percent_of_their_mean_size": 55.4}, "HSE06 against r²SCAN+rVV10": {"on_each_member's_sign": {"agree": 3, "disagree": 0}, "on_each_pair's_order": {"agree": 0, "disagree": 3}, "mean_difference": -31.8, "mean_absolute_difference_as_percent_of_the_mean_size": 50.0, "mean_absolute_difference_in_changes_between_members_as_percent_of_their_mean_size": 169.8}}}, {"quantity": "the monoclinic phase's mean static permittivity", "methods_and_checks": ["DFT, for one domain at 0 K, from structures that the learned potential PET-MAD proposed. Each functional has its own relaxations. Against measurements, the static permittivity of stress-free cells in r²SCAN+rVV10 had errors of −31 to +145% (8 values) in HfO2 and its alloys and −11 to +27% (6 values) in ZrO2 and its alloys."], "members": [{"member": "Hf0.5Zr0.5O2", "r²SCAN+rVV10": 18.3, "r²SCAN": 18.7, "PBEsol": 19.2, "LDA": 18.3, "HSE06": 18.2}, {"member": "HfO2", "r²SCAN+rVV10": 17.2, "r²SCAN": 17.6, "PBEsol": 18.1, "LDA": 17.3, "HSE06": 17.1}, {"member": "ZrO2", "r²SCAN+rVV10": 19.5, "r²SCAN": 20.0, "PBEsol": 20.4, "LDA": 19.2, "HSE06": 19.3}], "agreement": {"margin": 0.2, "all methods": {"on_each_member's_sign": {"agree": 3, "disagree": 0}, "on_each_pair's_order": {"agree": 3, "disagree": 0}}, "r²SCAN against r²SCAN+rVV10": {"on_each_member's_sign": {"agree": 3, "disagree": 0}, "on_each_pair's_order": {"agree": 3, "disagree": 0}, "mean_difference": 0.433, "mean_absolute_difference_as_percent_of_the_mean_size": 2.4, "mean_absolute_difference_in_changes_between_members_as_percent_of_their_mean_size": 4.3}, "PBEsol against r²SCAN+rVV10": {"on_each_member's_sign": {"agree": 3, "disagree": 0}, "on_each_pair's_order": {"agree": 3, "disagree": 0}, "mean_difference": 0.9, "mean_absolute_difference_as_percent_of_the_mean_size": 4.9, "mean_absolute_difference_in_changes_between_members_as_percent_of_their_mean_size": 0.0}, "LDA against r²SCAN+rVV10": {"on_each_member's_sign": {"agree": 3, "disagree": 0}, "on_each_pair's_order": {"agree": 3, "disagree": 0}, "mean_difference": -0.0667, "mean_absolute_difference_as_percent_of_the_mean_size": 0.7, "mean_absolute_difference_in_changes_between_members_as_percent_of_their_mean_size": 17.4}, "HSE06 against r²SCAN+rVV10": {"on_each_member's_sign": {"agree": 3, "disagree": 0}, "on_each_pair's_order": {"agree": 3, "disagree": 0}, "mean_difference": -0.133, "mean_absolute_difference_as_percent_of_the_mean_size": 0.7, "mean_absolute_difference_in_changes_between_members_as_percent_of_their_mean_size": 4.3}}}]}